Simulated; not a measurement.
{"formula": "CaO", "space_group": "Fm-3m", "property": "relaxed structure and ground state", "method": {"name": "PBE+D3", "program": "dft", "in_general": "The crystal is relaxed with density functional theory in a plane-wave PAW code, using PBE+D3, with spin. That is PBE, a GGA functional, with the D3(BJ) correction for dispersion forces. DFT starts from a learned potential's guess (PET-MAD or PET-OMat) where that lies near the starting structure, and from the starting structure too where the guess goes far. A few collinear magnetic orders are tried wherever a moment survives, and the relaxation keeps the starting symmetry unless such an order lowers it. All this is at 0 K, for perfectly ordered crystals, without zero-point energy, spin–orbit coupling or a Hubbard U."}, "values": {"volume_Å3_per_atom": 13.68, "density_g_per_cm3": 3.4, "formation_energy_eV_per_atom": -3.099, "band_gap_eV": 3.65, "least_direct_gap_eV": 4.02, "magnetic_order": "none"}, "structure": {"cell": {"a": 4.783}, "sites": [["Ca", "4a", 0, 0, 0], ["O", "4b", 0.5, 0.5, 0.5]], "relaxed_in": "PBE+D3", "starting_structure": "a measured one from the Crystallography Open Database", "before_relaxation": {"space_group": "Fm-3m", "cell": {"a": 4.811}, "sites": [["Ca", "4a", 0, 0, 0], ["O", "4b", 0.5, 0.5, 0.5]]}}, "measured": ["Measured at 300 K: a = 4.811 Å (Fiquet et al., Physics and Chemistry of Minerals, 1999; COD 9006712). The relaxed volume is 1.7% smaller."], "notes_on_the_results": {"notes": ["Relaxed CaO: space group Fm-3m, 2 atoms in the primitive cell, 13.68 Å³ per atom, 3.40 g/cm³", "Neighbours: Ca has 6 O at 2.39 Å [CaO₆ octahedron]. O has 6 Ca at 2.39 Å. The shortest Ca–Ca distance is 3.38 Å.", "Formation energy: −3.099 eV per atom, from fcc Ca (space group Fm-3m) and O₂ molecules.", "Magnetism: no moments survive from a start with parallel spins.", "Band gap (PBE+D3): 3.65 eV, indirect, from Γ to X. The least direct gap is 4.02 eV, at X."]}, "run_times": {"this_calculation": ["PBE+D3 single point, 2 runs (2 atoms): 1 s (7×7×7 k-mesh, spin-polarised) and 1 s (11×11×11 k-mesh) on 4 vCPUs (Intel Xeon).", "PBE+D3 relaxation (2 atoms, 7×7×7 k-mesh, 4 steps): 1 s on 4 vCPUs (Intel Xeon).", "PBE+D3 single point with band energies, 2 runs (2 atoms, 7×7×7 k-mesh): 1 s (bands at 73 k-points) and 1 s (bands at 5 k-points) on 4 vCPUs (Intel Xeon).", "s-dftd3, D3 dispersion energies at several volumes (2 atoms): 1 s on 4 vCPUs (AMD EPYC).", "Together these used 24 vCPU-seconds."]}}